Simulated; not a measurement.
{"formula": "NaAg2IrCl8", "space_group": "P2/m", "property": "magnetic ordering temperature, exchange couplings and magnons", "method": {"name": "r²SCAN linear response, with a classical Monte Carlo", "program": "The DFT code and UppASD 6.0.2"}, "notes": ["These values belong to the calculated collinear order, which may well not be the real one, and another order would have others.", "The spins are turned slightly, with all the electrons free to relax, and the energy is mapped on E = −Σ J e·e over pairs of unit vectors, so a positive J favours parallel spins.", "The model leaves out anisotropy, which can hold a collinear order against a small gain.", "The Curie–Weiss temperature is much rougher than an ordering temperature, and can have the wrong sign where couplings compete.", "A coupling's neighbours are the number of such pairs that an atom of its first site has, on average.", "An element's sites are numbered as they come in the structure.", "The values leave out spin–orbit coupling.", "The remaining notes are on the crystal's structure and ground state.", "Without a U, r²SCAN+rVV10 can turn an insulating oxide or halide with moments into a metal.", "The magnetic orders were compared without spin–orbit coupling, which is strong on Ir, and can change which is lowest.", "r²SCAN+rVV10 can give a metal moments that are too large, or that the real one lacks, and can choose the wrong order."], "caution": "Some of these results are doubtful; see the notes after them.", "values": {"curie_temperature_K": null, "mean_field_temperature_K": null, "curie_weiss_temperature_K": 117, "model_keeps_the_order": false, "magnon_bandwidth_meV": null, "mean_spins_with_what_they_induce_μB": {"Ag": 0.61, "Ir": 0.69}, "chief_couplings": [{"pair": "Ag–Ag", "distance_Å": 3.65, "neighbours": 1, "J_meV": 8.7}, {"pair": "Ag–Ag", "distance_Å": 3.97, "neighbours": 1, "J_meV": 2.7}, {"pair": "Ag–Ag", "distance_Å": 6.59, "neighbours": 2, "J_meV": -1.4}, {"pair": "Ag–Ag", "distance_Å": 7.69, "neighbours": 2, "J_meV": -2.6}, {"pair": "Ag–Ir", "distance_Å": 3.84, "neighbours": 2, "J_meV": 10.2}, {"pair": "Ir–Ir", "distance_Å": 6.59, "neighbours": 2, "J_meV": -1.5}, {"pair": "Ir–Ir", "distance_Å": 6.94, "neighbours": 2, "J_meV": 4.2}]}, "structure": {"cell": {"a": 5.967, "b": 7.615, "c": 6.586, "beta": 113.12}, "sites": [["Na", "1a", 0, 0, 0], ["Ag", "2k", 0, 0.2395, 0.5], ["Ir", "1b", 0, 0.5, 0], ["Cl", "2m", 0.2601, 0, 0.7408], ["Cl", "2n", 0.2136, 0.5, 0.7718], ["Cl", "4o", 0.26, 0.2863, 0.2255]], "relaxed_in": "r²SCAN+rVV10", "starting_structure": "a calculated one from the Alexandria database"}, "ground_state": {"method": "r²SCAN+rVV10", "program": "dft", "energy_above_hull_meV_per_atom": 21, "magnetic_order": "ferromagnetic", "kind_of_order_is_decided_in_this_method": false}, "notes_on_the_results": {"notes": ["An oxide or a halide without a gap is often a false metal, whose couplings can be far from the real crystal's.", "In this calculation it is a metal. The moments on Cl1 (0.22 μB) and Cl2 (0.16 μB) count as induced, and not as spins. Induced moments are by Hirshfeld's partitioning. Divalent silver is like divalent copper, for which KCuF₃ came out over four times too warm, and it has hardly been tested here.", "All of one atom's couplings add up to: Ag +20.0, Ir +47.0 meV. The model fades them out between 12 and 24 Å, and each sum is of the faded ones, though the chief couplings are given whole.", "Cooled in UppASD, the model ends in a spiral or canted state, 0.36 meV per spin below this order. That gain is 2.4% of the cooled state's energy. In that state the Ag–Ir pairs at 3.84 Å that are parallel in this order have a mean cosine of +0.79, and the Ag–Ag pairs at 7.69 Å that are parallel in this order have a mean cosine of +0.24.", "In a classical Monte Carlo (UppASD) the cooled state orders at 51 K, against 125 K in mean field. Since that state isn't the collinear order that was calculated, neither of its temperatures is given as a value. Couplings from small turns may not hold so far from the calculated order, so they suggest only that turning some spins would lower it. Moments this small change their size as they turn, which the model leaves out, so the temperatures may be wrong by a factor of two or more.", "The response is on a k-mesh of 350 points, with a smearing of 0.1 eV.", "A metal's distant couplings converge slowly. In our test on 142 metals of up to 16 atoms, by the force theorem, a k-mesh 1.5 times as fine, with the couplings faded out by 36 Å, changed the mean-field temperature by a median 1%. It changed those stiffnesses and magnon speeds that we would give as values by a median 3%, and one in ten by over 14%, and it reversed the order's stability against small turns in 9 of the metals.", "The remaining notes are on the crystal's structure and ground state.", "The gap with spin–orbit coupling isn't given, since it didn't pass our checks.", "The magnetic order is undecided, since the lowest states are too close to rank with confidence."]}, "run_times": {"this_property": ["r²SCAN single point (12 atoms, 60 k-points, spin-polarised, light settings): 24 s on 4 vCPUs (Intel Xeon).", "r²SCAN single point with exchange couplings (12 atoms, 350 k-points, spin-polarised): 5.0 min on 16 vCPUs (Intel Xeon).", "UppASD, classical Heisenberg Monte Carlo temperature scan with the model's ground state (3 spins and 971 couplings per cell, supercells of some thousands of spins): 4.5 min on 2 vCPUs (AMD EPYC).", "Together these used 91 vCPU-minutes."]}}